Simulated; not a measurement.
{"formula": "Na3V5Se10", "space_group": "P1", "property": "magnetic ground state among collinear orders", "method": {"name": "r²SCAN", "program": "dft", "known_error": "On insulators without a U in our tests, it told rightly whether a magnet has a net moment or is an antiferromagnet in 124 of 135, missed measured ordered moments by 0.4 μB on average, and gave an order to 9 of 22 that really have none. Its competing phases and elements may have used any of our builds. Put on one zero, their energies agreed within 0.13 meV per atom in nine of ten, but about one magnetic run in fifty ended in another state."}, "notes": ["The moments are spins alone, and a site's is that within a sphere whose radius is about 0.4 of its atom's shortest bond.", "A label such as V1 counts that element's sites, in the structure's order."], "caution": "Some of these results are doubtful; see the notes after them.", "values": {"magnetic_order": "ferromagnetic", "kind_of_order_is_decided_in_this_method": false, "net_moment_μB_per_formula_unit": 8.0, "magnetisation_T": 0.23, "site_moments_μB": {"V1": 1.6, "V2": 1.64, "V3": 1.63, "V4": 1.67, "V5": 1.66, "Se1": -0.11, "Se2": -0.11, "Se3": -0.13, "Se4": -0.13, "Se5": -0.12, "Se6": -0.12, "Se7": -0.13, "Se8": -0.14, "Se9": -0.12, "Se10": -0.12}, "list_of_orders": [{"order": "parallel spins", "energy_meV_per_magnetic_atom": 0}, {"order": "spins opposed in none of the V2–V5 pairs at 3.19 Å, none of the V1–V4 pairs at 3.51 Å, none of the V1–V2 pairs at 3.76 Å and half of the V1–V5 pairs at 7.44 Å", "energy_meV_per_magnetic_atom": 0.6}, {"order": "spins opposed in none of the V2–V5 pairs at 3.19 Å, none of the V1–V4 pairs at 3.51 Å, none of the V1–V2 pairs at 3.76 Å and all of the V1–V5 pairs at 7.44 Å", "energy_meV_per_magnetic_atom": 1.1}, {"order": "spins opposed in all of the V2–V5 pairs at 3.19 Å, none of the V1–V4 pairs at 3.51 Å, none of the V1–V2 pairs at 3.76 Å and all of the V1–V5 pairs at 7.44 Å", "energy_meV_per_magnetic_atom": 85}]}, "structure": {"cell": {"a": 6.215, "b": 8.407, "c": 8.951, "alpha": 114.18, "beta": 96.58, "gamma": 103.42}, "sites": [["Na", "1a", 0, 0, 0], ["Na", "1a", 0.1363, 0.6211, 0.6315], ["Na", "1a", 0.5145, 0.377, 0.3885], ["V", "1a", 0.0157, 0.2962, 0.8065], ["V", "1a", 0.2944, 0.7122, 0.2227], ["V", "1a", 0.4791, 0.0915, 0.5987], ["V", "1a", 0.6553, 0.5205, 0.0237], ["V", "1a", 0.8268, 0.8875, 0.3951], ["Se", "1a", 0.0198, 0.6236, 0.9359], ["Se", "1a", 0.0986, 0.988, 0.6798], ["Se", "1a", 0.2056, 0.0111, 0.326], ["Se", "1a", 0.2931, 0.3833, 0.0882], ["Se", "1a", 0.4066, 0.4064, 0.7291], ["Se", "1a", 0.5094, 0.7723, 0.5035], ["Se", "1a", 0.6115, 0.8306, 0.1153], ["Se", "1a", 0.6852, 0.182, 0.8974], ["Se", "1a", 0.8164, 0.22, 0.5138], ["Se", "1a", 0.9134, 0.5864, 0.2944]], "relaxed_in": "r²SCAN", "starting_structure": "a calculated one from the Alexandria database"}, "ground_state": {"method": "r²SCAN", "program": "dft", "energy_above_hull_meV_per_atom": 0}, "notes_on_the_results": {"notes": ["By their coarse meshes of k-points, the list's energies can be several meV off.", "The magnetic order is undecided, since the lowest states are too close to rank with confidence. One of them has opposed spins and no net moment, and the values are for another.", "This is the lowest state found from 42 collinear starts. The list's distances and energies, per V, are from rougher runs with fewer k-points, on the structure relaxed from parallel spins. With the full k-points, and relaxed only where that promised a gain, the best other state of short period (spins opposed in none of the V2–V5 pairs at 3.19 Å, none of V1–V4 at 3.51 Å, none of V1–V2 at 3.76 Å and all of V1–V5 at 7.44 Å) lies 1.2 meV per V higher. An order that turns over less often, as with two layers up and two down, or unevenly, as with one spin in four, lies closer to parallel spins, at +0.6 meV per V with the full k-points, but isn't counted as the best other state. The list leaves out further states, from +33 up.", "Calculated moments can open a gap as narrow as this crystal's in one that is really a metal, as r²SCAN's do in TaSe₂, though a real gap may also be wider."]}}